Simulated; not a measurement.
{"formula": "PdO2", "space_group": "Pnnm", "property": "electronic permittivity and Born charges", "method": {"name": "HSE06 perturbation theory, with the ions held, on the structure from r²SCAN", "program": "dft", "known_error": "In our tests of HSE06 on 19 crystals without moments, the electronic permittivity was typically 2% from the measured one, and at worst 35% too low."}, "notes": ["The indices and the reflectance, at normal incidence, hold well below the gap and above the vibrations, and the polarisability is by Clausius and Mossotti's relation. A single permittivity is a mean over directions, and the single index and the reflectance follow from the mean electronic permittivity. The principal indices are listed lowest first, and the birefringence is their spread.", "Tensors have x along a and y in the plane of a and b, and a Born tensor is that of the atom at its site's listed position, with a row for each direction of the field.", "The structure's stability wasn't tested in HSE06."], "caution": "Some of these results are doubtful; see the notes after them.", "values": {"electronic_permittivity": 12.0, "refractive_index": 3.46, "principal_refractive_indices": [3.371, 3.416, 3.592], "birefringence": 0.221, "reflectance_below_the_gap": 0.304, "electronic_polarisability_Å3_per_formula_unit": 5.88, "electronic_permittivity_tensor": [[11.4, 0, 0], [0, 11.7, 0], [0, 0, 12.9]], "born_charges_e": [{"site": "Pd", "mean": 3.34, "tensor": [[3.05, 0.83, 0], [2.41, 3.23, 0], [0, 0, 3.73]]}, {"site": "O", "mean": -1.67, "tensor": [[-1.52, -1.34, 0], [-1.24, -1.61, 0], [0, 0, -1.87]]}]}, "structure": {"cell": {"a": 4.499, "b": 4.507, "c": 3.092}, "sites": [["Pd", "2a", 0, 0, 0], ["O", "4g", 0.3599, 0.2576, 0]], "relaxed_in": "r²SCAN", "starting_structure": "a calculated one from the Open Quantum Materials Database"}, "ground_state": {"method": "r²SCAN", "program": "dft", "energy_above_hull_meV_per_atom": 0, "magnetic_order": "none"}, "notes_on_the_results": {"notes": ["Where the gap without exact exchange is narrow or closed, as it is here, HSE06's electronic permittivity can be far off.", "The remaining notes are on the crystal's structure and ground state.", "In r²SCAN, a gap as narrow as this crystal's is often half the real one, or less."]}, "run_times": {"this_property": ["HSE06 single point (6 atoms, 128 k-points): 9 s on 16 vCPUs (Intel Xeon).", "HSE06 DFPT permittivity and Born charges with their ground state (6 atoms, 128 k-points, further k-points of its own for the field's response): 26 s on 16 vCPUs (Intel Xeon).", "Together these used 9.3 vCPU-minutes."]}}